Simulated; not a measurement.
{"formula": "RuPtGa2", "space_group": "P4/mmm", "property": "Mössbauer parameters", "of": {"nucleus": "99Ru"}, "method": {"name": "r²SCAN", "program": "dft", "known_error": "In our tests its isomer shifts missed 11 measured ones by 0.06 mm/s on average, of a range of 1.9."}, "notes": ["The parameters are for atoms at rest. Velocities are for the γ ray of 89.4 keV. The coupling is eQVzz, for the excited level's tabulated quadrupole moment Q of +231 mb (Stone, IAEA, INDC(NDS)-0833, 2021).", "The isomer shift is against Ru metal, from the density at the nucleus by a straight line that is fitted to the measured shifts of 11 sites. Four of those are complex ions, which we calculated in salts of our own choice. We haven't compared this nucleus's calculated couplings with measured ones.", "Spin–orbit coupling is left out, which can move the gradients at and beside Pt. In our tests it moved some heavy elements' by next to nothing, and Bi's in Bi₂Se₃ by over half."], "caution": "The crystal's structure or ground state is in some doubt; see the notes after the results.", "values": {"sites": {"Ru": {"isomer_shift_mm_per_s": -0.65, "quadrupole_coupling_mm_per_s": 0.13, "Vzz_1e21_V_per_m2": 1.65, "asymmetry": 0, "Vzz_axis": "along c"}}}, "structure": {"cell": {"a": 3.077, "c": 5.929}, "sites": [["Ru", "1a", 0, 0, 0], ["Pt", "1b", 0, 0, 0.5], ["Ga", "2h", 0.5, 0.5, 0.2355]], "relaxed_in": "r²SCAN", "starting_structure": "a calculated one from the Alexandria database"}, "ground_state": {"method": "r²SCAN", "program": "dft", "energy_above_hull_meV_per_atom": 49, "magnetic_order": "none"}, "notes_on_the_results": {"notes": ["By Löwdin's projections, Ru's d orbitals hold 7.59 electrons, and dxy + dx²−y² − (dxz + dyz)/2 − dz² is −0.03, with z along the axis of Vzz. These counts move charge from anions to cations, so they compare only between sites with like neighbours, and to about 0.03 electron. A positive imbalance makes Vzz more positive, but uneven p orbitals, which aren't counted, often outweigh it.", "The remaining notes are on the crystal's structure and ground state.", "Another structure of this formula, one from Alexandria in space group P4/mmm too but with its atoms arranged differently, lies 19 meV per atom below the crystal."]}, "run_times": {"this_property": ["r²SCAN single point with electric field gradients (4 atoms, 17,576 k-points): 17 s on 16 vCPUs (Intel Xeon).", "r²SCAN single point with electric field gradients (4 atoms, 7,056 k-points): 45 s on 4 vCPUs (Intel Xeon).", "r²SCAN single point (4 atoms, 3,600 k-points): 28 s on 4 vCPUs (Intel Xeon).", "Together these used 9.4 vCPU-minutes."]}}